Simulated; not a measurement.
{"formula": "Na2SrPaF8", "space_group": "I-4m2", "property": "band gap", "method": {"name": "HSE06, without phonons or spin–orbit coupling", "program": "dft", "known_error": "We have no test on such magnets, and in our tests on four magnetic dioxides of actinides HSE06 missed the measured gap by 0.3 eV on average."}, "notes": ["The least direct gap is taken within one spin.", "Spin–orbit coupling, which is left out, splits a partly filled f shell, and may change this gap markedly.", "Coordinates of k are in the reciprocal axes of the conventional cell.", "The remaining notes are on the crystal's structure and ground state.", "Few compounds of Pa have been made, so a missing competing phase is likelier than usual.", "A partly filled 5f shell has several states in r²SCAN, and a calculation can end in one that is up to 0.1 eV per atom above the lowest, with another gap and another ranking of the magnetic orders.", "r²SCAN puts the filled 5f levels of protactinium too high and the empty ones too low, so the real gap may be much wider than r²SCAN's, as it was by 1.5 to 2 eV in our tests of three dioxides.", "r²SCAN can choose the wrong magnetic order, or give one to a crystal that really has none."], "caution": "The crystal's structure or ground state is in some doubt; see the notes after the results.", "values": {"band_gap_eV": 3.18, "gap_type": "indirect", "valence_top_at": "zone-boundary point k = (0.5, 0.5, 0.5)", "conduction_bottom_at": "Γ", "least_direct_gap_eV": 3.24, "least_direct_gap_at": "Γ", "band_gap_with_spin_orbit_eV": null, "sizes_of_the_largest_moments_within_atomic_spheres_μB": {"Pa": 0.83}}, "structure": {"cell": {"a": 5.583, "c": 11.237}, "sites": [["Na", "2a", 0, 0, 0], ["Na", "2c", 0, 0.5, 0.25], ["Sr", "2b", 0, 0, 0.5], ["Pa", "2d", 0, 0.5, 0.75], ["F", "16j", 0.2379, 0.2599, 0.8689]], "relaxed_in": "r²SCAN", "starting_structure": "a calculated one from the Alexandria database"}, "ground_state": {"method": "r²SCAN", "program": "dft", "energy_above_hull_meV_per_atom": 19, "band_gap_eV": 0.84, "band_gap_with_spin_orbit_eV": 0.7, "magnetic_order": "ferromagnetic", "kind_of_order_is_decided_in_this_method": false}, "notes_on_the_results": {"notes": ["Both edges belong to the majority spin.", "HSE06 with spin–orbit coupling isn't set up here for magnets. The change that the coupling makes in r²SCAN would leave a gap of 3.04 eV, but what it does to this partly filled shell there needn't hold in HSE06.", "The remaining notes are on the crystal's structure and ground state.", "The ground state's moments on protactinium are the spins alone, without the orbital moments that spin–orbit coupling brings. The real moments on protactinium, and their order, may be quite different, or they may vanish.", "The magnetic order is undecided, since the lowest states are too close to rank with confidence.", "A run with spin–orbit coupling can settle in several states, so it was started both afresh and from the saved density of a run without the coupling. The start from the density gives the values with the coupling, since it ended 161 meV per Pa atom below the fresh start, which had no gap, or one under 0.05 eV. These starts can't rule out a still lower state. Each run that read the density was on the DFT code, and its time includes a repeat of the run that saved it."]}, "run_times": {"this_property": ["HSE06 single point with band energies, 2 runs (12 atoms, 75 k-points, bands at 4 k-points, spin-polarised): 94 s to 2.0 min each on 16 vCPUs (Intel Xeon).", "PBEsol+U single point, 2 runs (12 atoms, 16 k-points, spin-polarised): 7 s each on 4 vCPUs (Intel Xeon).", "PBEsol+U search for the lowest filling of the orbitals (12 atoms, 16 k-points, spin-polarised, light settings): 12 s on 4 vCPUs (Intel Xeon).", "Together these used 59 vCPU-minutes."]}}